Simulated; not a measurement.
{"formula": "Ba5Si8O21", "space_group": "C2/c", "property": "point defect", "of": {"defect": "O vacancy", "site": ["O", "8f", 0.1957, 0.3882, 0.6458]}, "method": {"name": "r²SCAN supercell at one k-point, searched from several starting structures in PBEsol, corrected for its size, and set against HSE06's band edges, with the energies of the states that are stable or nearly so from a larger supercell of 272 atoms", "program": "VASP 6.6.1, with our DFT code for the band edges and the permittivity, and pydefect 0.10.1 for the correction", "known_error": "Seven anion vacancies' levels were 0.6 eV from measured ones on average; formation energies were 0.5 eV off for Schottky and Frenkel pairs, nearly all in halides, and a like calculation of neutral oxygen vacancies was 0.8 eV off; those tests had no larger supercell."}, "notes": ["Only the nearest neighbours are listed, so longer bonds may be left out. An element's sites are numbered in the order in which the structure lists them. HSE06 often makes so wide a gap too narrow, by a few tenths of an eV or, in the widest, by over 2 eV, so levels may lie further from one edge or both than is given, and one just inside the true gap may be missed. The edges' error also passes into the formation energies of charged states, and of those with a shallow or localised carrier.", "The remaining notes are on the crystal's structure and ground state.", "The gap in r²SCAN is typically 20 to 30% too narrow, by our tests."], "caution": "Some of these results are doubtful; see the notes after them.", "values": {"host_band_gap_eV": 6.3, "stable_charges": [2, 0], "further_charges_may_be_stable": true, "transition_levels": [{"charges": "+2/0", "above_valence_band_eV": 1.89, "below_conduction_band_eV": 4.41}], "formation_energy_with_fermi_level_at_valence_band_top_eV": {"+2": -2.94, "+1": -0.89, "0": 0.84}, "formation_energy_with_fermi_level_in_mid_gap_eV": 0.84, "growth_for_these_energies": {"favours_the_defect": "most", "chemical_potentials_from_elements_at_0_K_eV": {"O": -4.59}, "in_equilibrium_with": ["elemental Si", "solid Ba₂Si₃O₈ from the Materials Project", "solid BaSi₂O₅ from the Materials Project"]}, "opposite_growth": {"chemical_potentials_from_elements_at_0_K_eV": {"O": -1.1}, "in_equilibrium_with": ["O₂ gas at 1000 K and 1 bar"], "adds_to_formation_energy_eV": 3.49}, "capture_of_a_carrier": {"charge_before": 2, "captures": "electron", "zero_phonon_line_eV": 4.25, "relaxation_energy_eV": 3.44, "mean_phonon_energy_meV": 27, "huang_rhys_factor": 125.6, "classical_barrier_to_nonradiative_capture_eV": 0.05, "emission_peak_if_radiative_eV": null, "emission_width_at_300_K_eV": null}}, "structure": {"cell": {"a": 32.902, "b": 4.706, "c": 13.919, "beta": 98.02}, "sites": [["Ba", "4a", 0, 0, 0], ["Ba", "8f", 0.1119, 0.4835, 0.4445], ["Ba", "8f", 0.2181, 0.02, 0.8836], ["Si", "8f", 0.0494, 0.0774, 0.777], ["Si", "8f", 0.0714, 0.4271, 0.1608], ["Si", "8f", 0.1651, 0.4393, 0.209], ["Si", "8f", 0.193, 0.0592, 0.6012], ["O", "4e", 0, 0.9452, 0.25], ["O", "8f", 0.0435, 0.5032, 0.0624], ["O", "8f", 0.0627, 0.4083, 0.7598], ["O", "8f", 0.0649, 0.0086, 0.3859], ["O", "8f", 0.0676, 0.0921, 0.1896], ["O", "8f", 0.1194, 0.4802, 0.1466], ["O", "8f", 0.1599, -0.0234, 0.0062], ["O", "8f", 0.1677, 0.5139, 0.3204], ["O", "8f", 0.18, 0.1109, 0.1971], ["O", "8f", 0.1957, 0.3882, 0.6458], ["O", "8f", 0.2388, -0.0089, 0.581]], "relaxed_in": "r²SCAN", "starting_structure": "a measured one from the Crystallography Open Database"}, "ground_state": {"method": "r²SCAN", "program": "our DFT code", "energy_above_hull_meV_per_atom": 4, "magnetic_order": "none"}, "notes_on_the_results": {"notes": ["The perfect crystal gains by a distortion that a defect or a carrier set off in another calculation, so it is probably unstable at 0 K, and these numbers are for the undistorted form.", "Charges from +2 to 0 were calculated, in a supercell of 136 atoms whose images lie 9.4 Å apart. There, at one mean-value k-point, away from Γ, VASP relaxed 21 defect structures with PBEsol, and then, with r²SCAN, the best at each charge that the defect held. A relaxation stops, often at its first step in the second functional, once it is predicted to gain under 4 meV more in the first or 8 meV in the second, and that gain is counted. One that runs out of steps may have up to 50 meV left. The size correction (after Kumagai and Oba) uses a static permittivity taken as 8.4 to 10.1 by axis. In our DFT code's perturbation theory with r²SCAN a polar vibration is imaginary, at 58i cm⁻¹, so the crystal has no static permittivity of its own, and that vibration is taken as real and very soft. Each of three sites of O had its own search through the charges. The numbers here are for the site O10, on which the defect costs least in r²SCAN, to within 0.1 eV, in mid-gap. Of the eleven sites that O has, only three were calculated.", "Aligned by the mean electrostatic potential, HSE06's valence-band top lies 0.80 eV below r²SCAN's, and its conduction-band bottom 0.31 eV above r²SCAN's, whose gap is 5.19 eV with the supercell's settings. Unless it is said below, a deep level stays put while those edges move, so its depth changes by that edge's shift.", "With r²SCAN, VASP also relaxed the states that are stable or nearly so in a larger supercell, of 272 atoms whose images lie 16.8 Å apart, and corrected them likewise. That changed their energies by −0.09 eV at +2, −0.08 eV at +1 and +0.04 eV at 0. The results include those changes, while the structures, the relaxation that follows a capture and any other state's energy are the first cell's. Counting from the valence-band top, the first cell alone gave (+2/0) at 1.83 eV.", "The level (+2/0) takes more than one electron at once (negative U), and there the charge +1 lies 0.16 eV higher.", "At a charge of +2, one Si atom nearby moves 1.2 Å away from the site, and then has 4 O at 1.55 to 1.83 Å. At a charge of 0, one O atom nearby moves 1.1 Å, to lie between two empty sites, and then has 2 Si at 1.66 Å, while one other O atom moves 0.8 Å towards the site.", "These energies put the crystal 4 meV per atom above its competing phases of other formulas, which is within the functional's error, so it is taken as level with them, which narrows the chemical potentials' range or fixes them.", "At a charge of +2 the defect can capture an electron from the conduction-band bottom, which frees 4.25 eV. The atoms then move, by 16.1 amu^½ Å in mass-weighted distance, and give 3.44 eV to phonons, so the emission peaks at 0.81 eV. Of that relaxation, 0.34 eV is the correction for the cell's size, mostly for the ions' polarisation beyond it. The motion and its forces are only those within the cell. By the forces that set off that motion, the phonons' mean energy is 27 meV, and so the Huang–Rhys factor is 126. That makes the band 0.72 eV wide at half its height in the cold, and 1.04 eV at 300 K. The two states' parabolas cross 0.05 eV up, which is the classical barrier to capture without light. Any error in HSE06's gap passes into these energies. This capture is at the level (+2/+1), 2.05 eV above the valence-band top and 4.25 eV below the conduction-band bottom. That isn't among the levels above, since the state at a charge of +1 misses being stable by 0.16 eV where it comes nearest. In that state, with one unpaired electron and 82% of the atoms' spin on two Si and four O, one O atom nearby moves 1.1 Å, to lie between two empty sites, and then has 2 Si at 1.62 to 1.69 Å, while one other O atom moves 0.8 Å towards the site. Stiff modes rule the phonons' mean energy, so the Huang–Rhys factor is a lower bound. By these energies so much of what the capture frees goes to phonons that it would hardly give light, so its peak and width are only for information. In our tests in GaN, this method's emission peaks were 0.15 to 0.9 eV too low.", "No run was made at a negative charge, since the search stops where PBEsol shows no level of the defect's own for more electrons, so such a state isn't ruled out.", "The levels on the other sites are only for information, and are from r²SCAN's energies in the first supercell, counted from HSE06's valence-band top. On O4 it costs 0.19 eV more in mid-gap, and has (+2/0) at 3.18 eV. On O6 it costs 0.06 eV less in mid-gap, and has (+2/0) at 1.72 eV. Another site is within 0.1 eV of the cheapest somewhere in the gap, and its donor and deepest levels may differ from the reported site's by over 0.25 eV, so the real crystal may have both sites' levels.", "O₂ is taken as no richer than at 1000 K and 1 bar, and all else is at 0 K. With the Fermi level less than 1.47 eV above the valence-band top its energy is below zero, so it would form until it had pushed the Fermi level back."]}, "run_times": {"this_property": ["Our DFT code, r²SCAN single point (68 atoms, 10 k-points): 42 s on 4 vCPUs (Intel Xeon Platinum 8488C).", "Our DFT code, HSE06 single point with band energies (68 atoms, 10 k-points, bands at 4 k-points): 84 min on 32 vCPUs (Intel Xeon).", "Our DFT code, r²SCAN single point with band energies (68 atoms, 36 k-points, bands at 4 k-points): 24 s on 16 vCPUs (AMD EPYC).", "Our DFT code, r²SCAN DFPT Γ-point phonons, permittivity and Born charges with their ground state (68 atoms, 10 k-points, further k-points of its own for the field's response): 7.9 min on 16 vCPUs (AMD EPYC).", "pydefect, finite-size charge corrections, 23 runs: 2 to 3 s each on 4 vCPUs, summing to 49 s.", "Its runs, timed or not, include those on the perfect crystal, and any on an element, but not those behind its hull of competing phases."]}}